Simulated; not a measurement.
{"formula": "Mg3ZnO4", "space_group": "Cm", "property": "point defect", "of": {"defect": "Li on Zn's site"}, "method": {"name": "DD-RSH-CAM supercell at one k-point, with the atoms held where r²SCAN left them after a search in PBEsol, and corrected for its size", "program": "VASP 6.6.1, with our DFT code for the band gap and the permittivities, and pydefect 0.10.1 for the correction", "known_error": "Four deep acceptors' levels were 0.4 to 1.2 eV deeper than measured."}, "notes": ["Charges from +1 to −1 were calculated, in a supercell of 72 atoms whose images lie 9.8 Å apart. There, at one mean-value k-point, away from Γ, VASP relaxed eight defect structures with PBEsol, and then, with r²SCAN, the best at each charge that the defect held. A relaxation stops, often at its first step in the second functional, once it is predicted to gain under 4 meV more in the first or 8 meV in the second, and that gain is counted. One that runs out of steps may have up to 50 meV left. The size correction (after Kumagai and Oba) uses a static permittivity of 5.9 to 7.2 by axis.", "VASP then ran DD-RSH-CAM on four of the defect's structures and on the perfect cell, with the atoms held. Those are the states that were stable in r²SCAN or might become so, and the hybrid hasn't tested any other charge. The valence-band top is the perfect cell's highest level, moved by r²SCAN's step from its k-point to the true top, and the gap of 6.4 eV is DD-RSH-CAM's by our DFT code. DD-RSH-CAM's share of exact exchange falls from 100% at short range to 32% at long range, which is the inverse of the crystal's electronic permittivity, and is half way between at 0.4 Å.", "This Li has no valence electron left to give once the defect's charge is −1, so at +1 the further holes are on the host's atoms, some of which may have formed a new bond. Only the nearest neighbours are listed, so longer bonds may be left out.", "The remaining notes are on the crystal's structure and ground state.", "The gap in r²SCAN is typically 20 to 30% too narrow, by our tests."], "caution": "Some of these results are doubtful; see the notes after them.", "structure": {"cell": {"a": 11.656, "b": 3.274, "c": 5.655, "beta": 119}, "sites": [["Mg", "2a", 0, 0, 0], ["Mg", "2a", 0.2488, 0, 0.915], ["Mg", "2a", 0.498, 0, 0.5028], ["Zn", "2a", 0.7461, 0, 0.4172], ["O", "2a", 0.0554, 0, 0.723], ["O", "2a", 0.3032, 0, 0.3046], ["O", "2a", 0.5503, 0, 0.2197], ["O", "2a", 0.8053, 0, 0.8086]], "relaxed_in": "r²SCAN", "starting_structure": "an ordered model of a disordered alloy, made by putting other elements into a structure from the Materials Project or the Crystallography Open Database and relaxing it with the learned potential PET-OMat"}, "values": {"host_band_gap_eV": 6.4, "stable_charges": [1, 0, -1], "further_charges_may_be_stable": true, "transition_levels": [{"charges": "+1/0", "above_valence_band_eV": 1.01, "below_conduction_band_eV": 5.39}, {"charges": "0/-1", "above_valence_band_eV": 2.6, "below_conduction_band_eV": 3.8}]}, "ground_state": {"method": "r²SCAN", "program": "our DFT code", "energy_above_hull_meV_per_atom": 82, "magnetic_order": "none"}, "notes_on_the_results": {"notes": ["As the Fermi level rises through the gap, the defect's charge goes from +1 to 0, then −1. (+1/0) lies 1.01 eV above the valence-band top and 5.39 eV below the conduction-band bottom. (0/−1) lies 2.60 eV above the valence-band top and 3.80 eV below the conduction-band bottom.", "Counting from the valence-band top, the study from r²SCAN's energies, in HSE06's gap of 4.3 eV, has (0/−1) at 1.53 eV. That puts (0/−1) 2.79 eV below HSE06's conduction-band bottom. That study's energy at a charge of 0 isn't plain r²SCAN's, whose self-interaction tends to spread a carrier. The trapped hole's energy is taken from its orbital, as calculated in the same structure without that carrier.", "At a charge of −1, it has 4 O at 1.99 to 2.04 Å, where Zn had 4 O at 1.99 Å. At a charge of 0, with one unpaired electron and 85% of the atoms' spin on one O, it has 3 O at 1.92 Å, where Zn had 4 O at 1.99 Å, and lies 0.3 Å off the site. At a charge of +1, it has 4 O at 1.87 to 1.95 Å, where Zn had 4 O at 1.99 Å, and lies 0.4 Å off the site, and 2 O atoms have moved 0.8 to 1.0 Å off their sites.", "At a charge of +1, DD-RSH-CAM leaves a force of 1.6 eV/Å, net of any in the perfect cell, on an atom, so that state might gain up to some tenths of an eV by relaxing. With self-interaction taken out, the study in r²SCAN traps a hole 1.53 eV from the valence-band top, at a charge of 0. Methods can differ by half an eV or more on such a carrier, even on one structure.", "No starting structure put a second hole into the first one's distortion, so a state with two may lie lower than any here, which would deepen its level or add one.", "In the study in r²SCAN, the last hole at a charge of +1 is bound hardly more deeply, if at all, than one that traps itself in the perfect crystal, which gains 0.32 eV with its self-interaction avoided. So it may belong or pass to the host, and that charge may not be stable. In our tests on nine oxides of Zn, Cd or main-group metals, DD-RSH-CAM's gap was always wider than the measured one, by 0.7 eV on average. So this gap may be too wide, and levels may lie nearer one edge or both than is given.", "The remaining notes are on the crystal's structure and ground state.", "Another structure of this formula, one from the Materials Project in space group Pm-3m, lies 60 meV per atom below the crystal."]}, "run_times": {"this_property": ["Our DFT code, r²SCAN DFPT permittivity and Born charges with their ground state (8 atoms, 96 k-points, further k-points of its own for the field's response): 8 s on 16 vCPUs (AMD EPYC).", "Our DFT code, RPA@r²SCAN dielectric matrix at one q-point with its ground state (8 atoms, 6 k-points, 847 empty bands, 150 eV screening cutoff): 17 s on 4 vCPUs (AMD EPYC).", "Our DFT code, DD-RSH-CAM single point (8 atoms, 48 k-points): 21 s on 16 vCPUs (AMD EPYC).", "Our DFT code, r²SCAN single point (8 atoms, 96 k-points): 5 s on 4 vCPUs (AMD EPYC).", "Our DFT code, HSE06 single point (8 atoms, 48 k-points): 14 s on 16 vCPUs (AMD EPYC).", "Our DFT code, r²SCAN single point with band energies (8 atoms, 225 k-points, bands at 4 k-points): 7 s on 4 vCPUs (AMD EPYC).", "Our DFT code, r²SCAN DFPT Γ-point phonons, permittivity and Born charges with their ground state (8 atoms, 96 k-points, further k-points of its own for the field's response): 18 s on 16 vCPUs (Intel Xeon).", "pydefect, finite-size charge corrections, 16 runs: 2 to 3 s each on 4 vCPUs, summing to 35 s.", "Its runs, timed or not, include those on the perfect crystal, and the semilocal search for the defect's structures."]}}